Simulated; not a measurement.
{"formula": "Cd(OH)Cl", "space_group": "P6_3mc", "property": "large polarons", "method": {"name": "r²SCAN+rVV10, by Fröhlich's model and Feynman's solution of it, from the band masses, the Born charges and the vibrations at Γ, with the response to a field in r²SCAN", "program": "dft", "known_error": "In our tests on six simple semiconductors and halides, the electrons' coupling lay within 20% of the value that follows from measurements in five (listed by Devreese, arXiv:cond-mat/0004497) and was half of it in CuCl (whose measured phonon we took from memory), and holes, edges of d or f bands and compounds of Pb, Bi or Po weren't tested."}, "notes": ["Masses are in electron masses, at the polar phonons' energy from each band edge, and α is the Fröhlich coupling. The model leaves out short-range forces, which can trap a carrier whatever its α.", "The remaining notes are on the crystal's structure and ground state.", "The gap in r²SCAN+rVV10 is typically 20 to 30% too narrow, by our tests."], "values": {"electron_frohlich_coupling": 1.89, "electron_polaron_binding_meV": 69, "electron_polaron_mass_m_e": 0.46, "hole_frohlich_coupling": 5.99, "hole_polaron_binding_meV": null, "hole_polaron_mass_m_e": null, "mean_longitudinal_polar_phonon_meV": 35}, "structure": {"cell": {"a": 3.674, "c": 10.079}, "sites": [["Cd", "2b", "1/3", "2/3", 0], ["O", "2a", 0, 0, 0.0773], ["H", "2a", 0, 0, 0.1735], ["Cl", "2b", "1/3", "2/3", 0.3311]], "relaxed_in": "r²SCAN+rVV10", "starting_structure": "a measured one from the Crystallography Open Database"}, "ground_state": {"method": "r²SCAN+rVV10", "program": "dft", "energy_above_hull_meV_per_atom": 0, "magnetic_order": "none"}, "notes_on_the_results": {"notes": ["ε∞ is 3.40 and ε₀ is 7.75, and 1/ε∞ − 1/ε₀, as a mean over directions, is 0.164. The longitudinal polar modes that screen most lie between 18 and 94 meV. One mean stands for them only roughly.", "Electrons, at Γ: the conductivity mass is 0.32, and α uses ⟨√m⟩² = 0.32. Summed over the polar modes, α is 1.89, and with a mean phonon of 35 meV the length √(ħ/2mω) is 18.4 Å. The polaron is bound by 68.6 meV, and its mass is 0.46.", "Holes, at Γ: the conductivity mass is 3.8, and α uses ⟨√m⟩² = 3.2, over 2 bands. Summed over the polar modes, α is 5.99, and with a mean phonon of 35 meV the length √(ħ/2mω) is 5.8 Å. The polaron is bound by 237 meV, and its mass is 36. The bands' mixing, which is left out, would make the polaron heavier. By direction and band, the masses run from about 0.72 to 8.6 or more, so one mass stands for them only roughly. The polaron's binding and mass count as no value, since so strongly coupled a carrier may well trap itself and hop, which a large polaron's model doesn't describe. At 0.99 Å⁻¹ from this edge the band is still within 0.05 eV of it, where even the heaviest fitted mass would put it 0.43 eV away. So the band is flatter along that way than the model takes it to be, or has another valley there, and these carriers' values are rough."]}, "run_times": {"this_property": ["r²SCAN+rVV10 finite-difference Γ-point phonons with their ground state (8 atoms, 108 k-points): 19 s on 16 vCPUs (AMD EPYC).", "r²SCAN DFPT permittivity and Born charges with their ground state (8 atoms, 108 k-points, further k-points of its own for the field's response): 15 s on 4 vCPUs (AMD EPYC).", "r²SCAN+rVV10 single point with band energies (8 atoms, 108 k-points, bands at 42 k-points): 10 s on 4 vCPUs (AMD EPYC).", "Together these used 6.7 vCPU-minutes."]}}